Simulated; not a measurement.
{"material": "amorphous SiO₂/largely crystalline HfO₂ with an oxide layer of 50% Be and 50% Zr", "family": "dipole layers between amorphous silica and largely crystalline hafnia", "design": {"dopant": "Zr", "codopant": "Be", "share": 50}, "added_cations_1e14_per_cm2": {"Be": 3.63, "Zr": 3.63}, "method": "Learned potentials made this structure. NEP89 quenched the two films, and PET-MAD relaxed them, and then, with every mass set to 25 u, melted the middle of the stack at 5000 K, held it at 3200 K for 4.5 ps, cooled it to 1400 K in 9 ps and then to 100 K, and relaxed it. r²SCAN at 500 eV (PAW, Γ point, dipole correction) then relaxed it for up to 12 steps, towards 0.12 eV/Å. Atoms tagged 0 stayed where the potentials put them, and those tagged 2 moved as one body. The undoped stacks' and crystalline oxides' values were calculated beforehand in the DFT code, with the same PAW files. A threshold shift is the vacuum step of a blank, which is the same stack with a layer of HfO₂, less this stack's.", "check_against_measurements": "This method missed its check: for six elements, differences between mean shifts were 0.32 V off, where 0.25 was allowed and predicting no change gives 0.44. That supports a large change's direction, and not its size. The other quantities are unchecked. No measured shift was compared for Be. No measured shift was compared for Zr.", "limits": "There is no silicon channel, gate metal or fixed charge, and the layer was put at the interface by hand. The potentials have no explicit long-range electrostatics. PET-MAD's energies favour large dipoles more than r²SCAN's do, so it probably exaggerates differences between layers. The slab's free faces can set its gap. The melt's height is fixed by an assumed volume for each oxide, which the added thickness mostly repeats.", "note": "This is one small glass. Its step scatters from glass to glass by 0.6 to 1.2 V, depending on the layer, so only the mean of many is a prediction. A state's shares are as the DFT code divides it among the atoms, and another division would give other shares.", "zero_of_the_shifts": "The blank only adds HfO₂ to HfO₂, which should shift nothing, yet its vacuum step lies 0.26 ± 0.05 V from that of the stack with no layer, for an unknown cause. So the zero of these shifts is unsure by about that much, and those from the blank were mostly more negative than the measured ones.", "threshold_shift_of_all_cells_V": {"mean": 0.034, "standard_error": 0.067, "cells": 128, "mean_from_the_stack_with_no_layer": 0.299}, "r2SCAN": {"vacuum_step_hafnia_less_silica_eV": -2.252, "slab_gap_eV": 3.879, "highest_filled_state_shares": {"O": 0.95, "Si": 0.03, "Hf": 0.01, "Be": 0.0, "Zr": 0.01}, "lowest_empty_state_shares": {"O": 0.39, "Si": 0.0, "Hf": 0.6, "Be": 0.0, "Zr": 0.0}, "threshold_shift_V": 0.837, "largest_force_left_eV_per_angstrom": 0.107, "dopants": {"Be": {"effective_coordination_number": 3.0, "oxygen_bond_angstrom": 1.576, "share_of_its_oxygens_on_Si": 0.0, "share_of_its_oxygens_on_Hf": 0.92}, "Zr": {"effective_coordination_number": 4.27, "oxygen_bond_angstrom": 2.017, "share_of_its_oxygens_on_Si": 0.29, "share_of_its_oxygens_on_Hf": 0.59}}, "Si_O_Si_bridges": 44, "oxygens_on_one_Si": 8, "O_O_bonds": 0}, "structure_from_the_learned_potentials": {"cell_angstrom": [10.5, 10.5, 28.0], "elements": "O O O O O Si Si O Si Si Si O Si Si O O O Si O Si Si O O Si Si Si O O O O O Si O O O O O O O O Si O O O Si O O O O O O O O Si O O O Si Si O Si Si Si O Si O Si O O O O O Hf O O O Hf O Hf O O O O O O O Hf O O O Hf Hf O O O O Hf O O O O O O Hf Hf O Hf O Hf O O Hf O O Hf Hf O O Hf O Hf O Hf O Hf O Hf O O Hf O Hf O O Hf O O O O O O O Hf Hf O O O O O Be Zr Zr Be Zr O Be O Zr O Be O O O O", "tags": "10101100000011110010110100110001001100111010000101011100101101001011011021122222121211221221222121211111111222211122211221121112221212122121121111111111111111111111", "positions_angstrom": [[9.882, 7.722, 10.843], [6.463, 9.793, 5.062], [8.256, 5.998, 12.045], [7.145, 3.904, 5.443], [6.678, 2.848, 15.708], [9.357, 0.81, 8.839], [5.062, 9.721, 5.9], [4.737, 3.018, 5.986], [2.286, 0.317, 5.98], [1.471, 7.931, 7.249], [6.609, 5.971, 8.335], [3.157, 4.156, 7.716], [2.449, 5.41, 11.83], [8.893, 7.512, 12.105], [1.163, 8.126, 8.85], [3.902, 4.109, 17.242], [5.326, 6.929, 7.961], [5.747, 4.28, 6.178], [1.742, 6.867, 11.866], [3.699, 2.698, 7.176], [0.366, 8.794, 10.106], [4.948, 2.62, 11.083], [3.79, 0.089, 5.344], [6.203, 2.97, 12.087], [8.681, 3.822, 6.011], [6.807, 9.943, 8.329], [9.984, 10.056, 9.618], [3.853, 8.355, 11.028], [4.597, 8.189, 5.79], [6.177, 4.528, 7.729], [0.676, 4.201, 8.355], [4.014, 1.919, 9.94], [8.748, 3.639, 7.631], [8.982, 10.395, 5.123], [9.347, 7.635, 13.659], [6.832, 5.881, 9.912], [1.889, 9.407, 6.691], [8.011, 6.479, 7.615], [9.766, 2.208, 9.548], [7.721, 0.692, 8.835], [2.176, 4.048, 9.049], [4.516, 2.015, 8.395], [6.817, 1.742, 12.939], [9.978, 0.842, 7.339], [9.97, 1.032, 5.723], [5.452, 10.163, 7.439], [8.366, 7.775, 5.3], [2.524, 2.612, 9.81], [2.732, 6.909, 6.996], [1.421, 9.32, 11.228], [0.962, 0.732, 5.116], [2.723, 8.582, 13.516], [3.986, 0.344, 10.3], [2.476, 8.304, 11.936], [9.45, 2.54, 5.364], [2.49, 1.681, 6.853], [5.521, 9.874, 12.218], [7.912, 9.303, 5.641], [4.889, 9.576, 10.74], [6.107, 9.29, 9.672], [9.066, 6.73, 6.355], [7.924, 5.044, 10.784], [4.341, 6.862, 6.651], [4.889, 5.607, 5.746], [6.673, 9.094, 13.005], [9.337, 5.275, 5.673], [9.74, 3.689, 8.893], [9.738, 9.65, 15.734], [0.046, 7.358, 6.685], [2.502, 5.111, 10.212], [9.277, 4.803, 9.95], [7.828, 9.237, 7.275], [9.582, 9.45, 21.398], [9.346, 7.516, 17.108], [1.5, 2.341, 19.145], [0.195, 0.7, 21.118], [6.914, 7.7, 22.489], [5.763, 2.45, 22.928], [4.323, 2.448, 21.409], [2.954, 9.441, 22.871], [0.99, 3.999, 17.442], [0.51, 5.95, 22.934], [1.522, 6.013, 18.705], [5.763, 5.953, 22.928], [6.21, 0.618, 16.745], [4.151, 9.648, 19.15], [6.915, 4.2, 22.494], [2.953, 5.945, 22.882], [1.062, 0.677, 17.229], [0.196, 4.198, 21.122], [9.58, 2.45, 21.401], [2.736, 7.608, 18.832], [2.917, 0.698, 20.923], [5.443, 4.198, 21.112], [2.954, 2.44, 22.887], [4.229, 7.593, 17.492], [9.581, 5.95, 21.397], [4.057, 6.244, 15.358], [0.511, 2.447, 22.938], [8.851, 4.362, 17.048], [6.336, 4.055, 17.778], [1.65, 9.361, 18.963], [7.412, 9.912, 14.245], [5.377, 5.85, 13.866], [0.02, 5.775, 17.232], [9.495, 9.269, 19.126], [0.154, 9.276, 17.488], [5.444, 7.696, 21.103], [4.326, 5.946, 21.408], [2.92, 7.686, 20.922], [8.202, 2.454, 22.866], [7.953, 7.868, 18.731], [0.359, 5.459, 15.316], [4.0, 5.823, 19.276], [1.663, 7.695, 22.508], [1.661, 4.195, 22.514], [8.171, 4.2, 20.909], [6.243, 7.693, 13.745], [5.171, 5.75, 17.285], [8.17, 0.704, 20.909], [6.911, 0.701, 22.492], [9.304, 5.952, 19.214], [2.616, 0.689, 18.848], [8.202, 9.451, 22.859], [2.595, 4.14, 18.804], [6.822, 1.753, 18.797], [5.221, 2.367, 17.485], [2.918, 4.188, 20.93], [0.512, 9.448, 22.935], [4.328, 9.446, 21.4], [6.5, 5.506, 15.692], [1.663, 0.696, 22.51], [4.138, 9.488, 15.823], [0.199, 7.701, 21.113], [7.952, 4.43, 18.898], [5.763, 9.45, 22.921], [8.203, 5.954, 22.861], [9.305, 2.764, 19.283], [8.173, 7.698, 20.906], [6.824, 9.575, 19.095], [6.751, 6.237, 18.69], [5.441, 0.7, 21.107], [10.357, 2.383, 17.695], [5.371, 9.417, 17.437], [9.343, 2.754, 14.199], [6.931, 8.281, 16.864], [8.796, 1.401, 16.815], [3.876, 5.663, 12.556], [1.546, 7.856, 16.846], [2.158, 1.428, 16.224], [3.057, 7.996, 15.374], [7.807, 1.601, 14.663], [7.011, 0.503, 19.726], [0.573, 3.775, 14.287], [1.533, 4.326, 12.634], [7.488, 1.141, 17.511], [1.559, 2.408, 15.28], [8.43, 8.328, 15.286], [7.371, 3.586, 11.133], [7.241, 4.22, 16.232], [7.777, 8.677, 11.897], [4.118, 2.4, 19.273], [5.913, 4.117, 13.174], [3.477, 1.283, 17.047]]}, "structure_after_r2SCAN": {"cell_angstrom": [10.5, 10.5, 28.0], "elements": "O O O O O Si Si O Si Si Si O Si Si O O O Si O Si Si O O Si Si Si O O O O O Si O O O O O O O O Si O O O Si O O O O O O O O Si O O O Si Si O Si Si Si O Si O Si O O O O O Hf O O O Hf O Hf O O O O O O O Hf O O O Hf Hf O O O O Hf O O O O O O Hf Hf O Hf O Hf O O Hf O O Hf Hf O O Hf O Hf O Hf O Hf O Hf O O Hf O Hf O O Hf O O O O O O O Hf Hf O O O O O Be Zr Zr Be Zr O Be O Zr O Be O O O O", "tags": "10101100000011110010110100110001001100111010000101011100101101001011011021122222121211221221222121211111111222211122211221121112221212122121121111111111111111111111", "positions_angstrom": [[9.891, 7.661, 10.724], [6.463, 9.793, 5.062], [8.223, 6.021, 12.021], [7.145, 3.904, 5.443], [6.835, 3.006, 15.557], [9.336, 0.818, 8.823], [5.062, 9.721, 5.9], [4.737, 3.018, 5.986], [2.286, 0.317, 5.98], [1.471, 7.931, 7.249], [6.609, 5.971, 8.335], [3.157, 4.156, 7.716], [2.584, 5.513, 11.704], [8.903, 7.528, 11.986], [1.193, 8.133, 8.84], [4.061, 4.285, 16.979], [5.326, 6.929, 7.961], [5.747, 4.28, 6.178], [1.774, 6.912, 11.813], [3.699, 2.698, 7.176], [0.342, 8.795, 10.043], [4.923, 2.643, 11.063], [3.79, 0.089, 5.344], [6.182, 2.991, 12.044], [8.681, 3.822, 6.011], [6.807, 9.943, 8.329], [9.929, 10.036, 9.58], [3.83, 8.399, 10.935], [4.597, 8.189, 5.79], [6.177, 4.528, 7.729], [0.676, 4.201, 8.355], [3.988, 1.948, 9.927], [8.748, 3.639, 7.631], [8.982, 10.395, 5.123], [9.429, 7.695, 13.502], [6.835, 5.904, 9.909], [1.889, 9.407, 6.691], [8.011, 6.479, 7.615], [9.768, 2.203, 9.551], [7.701, 0.714, 8.821], [2.181, 4.081, 9.026], [4.516, 2.015, 8.395], [6.823, 1.774, 12.878], [9.978, 0.842, 7.339], [9.97, 1.032, 5.723], [5.452, 10.163, 7.439], [8.366, 7.775, 5.3], [2.51, 2.663, 9.818], [2.732, 6.909, 6.996], [1.363, 9.36, 11.173], [0.962, 0.732, 5.116], [2.737, 8.727, 13.388], [3.947, 0.375, 10.277], [2.462, 8.37, 11.838], [9.45, 2.54, 5.364], [2.49, 1.681, 6.853], [5.534, 9.929, 12.137], [7.912, 9.303, 5.641], [4.868, 9.615, 10.679], [6.098, 9.291, 9.652], [9.066, 6.73, 6.355], [7.922, 5.049, 10.757], [4.341, 6.862, 6.651], [4.889, 5.607, 5.746], [6.753, 9.195, 12.853], [9.337, 5.275, 5.673], [9.744, 3.682, 8.886], [9.809, 9.796, 15.508], [0.046, 7.358, 6.685], [2.588, 5.21, 10.097], [9.289, 4.794, 9.957], [7.828, 9.237, 7.275], [9.713, 9.62, 21.135], [9.467, 7.668, 16.881], [1.634, 2.483, 18.876], [0.326, 0.87, 20.855], [7.045, 7.87, 22.226], [5.893, 2.62, 22.665], [4.454, 2.618, 21.146], [3.085, 9.612, 22.608], [1.129, 4.196, 17.247], [0.641, 6.12, 22.671], [1.675, 6.19, 18.473], [5.894, 6.123, 22.665], [6.398, 0.742, 16.449], [4.302, 9.83, 18.899], [7.045, 4.371, 22.231], [3.084, 6.115, 22.619], [1.227, 0.794, 16.977], [0.327, 4.368, 20.858], [9.71, 2.62, 21.138], [2.862, 7.78, 18.586], [3.048, 0.868, 20.66], [5.574, 4.368, 20.849], [3.085, 2.61, 22.624], [4.354, 7.764, 17.251], [9.712, 6.12, 21.134], [4.221, 6.38, 15.153], [0.642, 2.617, 22.675], [8.985, 4.528, 16.775], [6.461, 4.228, 17.607], [1.792, 9.522, 18.714], [7.546, 10.017, 14.044], [5.52, 5.954, 13.687], [0.191, 5.961, 16.978], [9.634, 9.437, 18.88], [0.275, 9.44, 17.229], [5.575, 7.866, 20.84], [4.456, 6.116, 21.145], [3.051, 7.856, 20.659], [8.332, 2.624, 22.603], [8.091, 8.027, 18.491], [0.496, 5.579, 15.076], [4.149, 5.985, 19.02], [1.793, 7.865, 22.244], [1.792, 4.365, 22.251], [8.301, 4.37, 20.646], [6.373, 7.818, 13.654], [5.343, 5.924, 17.072], [8.301, 0.874, 20.646], [7.042, 0.871, 22.228], [9.459, 6.118, 18.964], [2.774, 0.849, 18.58], [8.332, 9.621, 22.596], [2.76, 4.294, 18.54], [6.931, 1.88, 18.536], [5.399, 2.541, 17.184], [3.049, 4.358, 20.667], [0.642, 9.618, 22.672], [4.458, 9.616, 21.137], [6.692, 5.658, 15.484], [1.794, 0.866, 22.246], [4.26, 9.661, 15.592], [0.329, 7.871, 20.85], [8.122, 4.592, 18.638], [5.894, 9.62, 22.658], [8.333, 6.124, 22.598], [9.46, 2.932, 19.013], [8.303, 7.868, 20.643], [6.968, 9.743, 18.842], [6.903, 6.404, 18.485], [5.572, 0.87, 20.844], [10.542, 2.538, 17.427], [5.504, 9.573, 17.186], [9.392, 2.86, 13.984], [7.018, 8.382, 16.648], [8.952, 1.519, 16.632], [4.027, 5.848, 12.36], [1.652, 7.987, 16.609], [2.288, 1.562, 15.988], [3.205, 8.131, 15.191], [7.922, 1.664, 14.532], [7.135, 0.661, 19.481], [0.632, 3.882, 14.059], [1.745, 4.364, 12.491], [7.636, 1.238, 17.299], [1.55, 2.571, 15.172], [8.51, 8.433, 15.093], [7.35, 3.603, 11.094], [7.446, 4.383, 16.0], [7.817, 8.712, 11.732], [4.248, 2.579, 19.012], [5.864, 4.127, 13.13], [3.63, 1.476, 16.773]]}, "run_times": ["melt and quench of 2 cells with the learned potential PET-MAD, 64 runs (164 atoms): 2,131 to 5,766 s each on 4 vCPUs (AMD EPYC, Intel Xeon).", "r²SCAN relaxation, 128 runs (164 atoms): 101 to 643 s each on 16 vCPUs (AMD EPYC, Intel Xeon).", "HSE06 single point, 4 runs (164 atoms): 531 to 794 s each on 16 vCPUs (AMD EPYC, Intel Xeon)."]}